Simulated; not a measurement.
{"property": "adsorption energy", "adsorbate": "CF2", "adsorbate_name": "difluorocarbene", "adsorbate_formula": "CF2", "surface": "amorphous SiO₂ with 4.1 OH per nm²", "series": ["Adsorption of CFx on amorphous SiO₂ with 4.1 OH per nm², changing the number of F", "Adsorption of CF2 on hydroxylated amorphous oxides, changing the oxide", "Adsorption of CF2 on hydroxylated SiO₂, changing its form and face", "Adsorption of CF2 on the metals, nitrides and oxides that meet in selective deposition, changing the surface", "Adsorption of CF2 on amorphous SiO₂, changing how the surface is ended"], "definition": "The energy of the slab with one adsorbate, less those of the relaxed clean slab and the free adsorbate, so that a negative one means binding. It has no zero-point, thermal or spin–orbit term.", "method": "Plane-wave PAW DFT, with a dipole correction and Gaussian smearing of 0.01 eV, extrapolated to none. r²SCAN+rVV10 relaxed the slabs at a cutoff of 570 eV with the Γ point. rev-vdW-DF2, RPBE-D3, HSE06-D3 and ωB97M-V are self-consistent single points on those structures, at 510 eV (570 for ωB97M-V). D3 is the dftd3 library's, with zero damping for RPBE and Becke–Johnson damping for HSE06. The free adsorbate is in a box, at Γ. The DFT code's cutoffs are the middle of a smooth edge, and its single points have its search for lower electronic states. The slab's runs have no spin, and that with the adsorbate was tested for a magnetic state.", "slab": "The slab was cut from a glass that the learned potential PET-MAD-S 1.6 quenched from the melt, and that r²SCAN+rVV10 relaxed to zero stress. Its lower part is held, and the cut bonds there are capped with H or OH. That potential chose which silanols to condense, and annealed the top, and r²SCAN+rVV10 then chose among several forms. Its cell has 60 O, 29 Si and 12 H, and one adsorbate on one side, which is 0.69 per nm².", "search": "The learned potential PET-MAD with D3 proposed poses from 80 starts and 24 further moves, and a second search proposed other sites for a product. DFT took a few steps in 13 trials, and went on to relax 5. The search was for the whole molecule, and didn't look for its reactions, whose products may lie much lower. Starts were put in contact, so a barrier may lie between the gas and a structure here.", "known_errors": "Against 14 measured energies of small molecules on hydroxylated silica, r²SCAN+rVV10 failed our check. It missed them by 0.51 eV on average (95% of their mean), mostly binding too strongly, and changes between like cases by 0.30 eV (326%). The other methods' errors in the energies were 83% in rev-vdW-DF2, 78% in RPBE-D3, 101% in HSE06-D3 and 93% in ωB97M-V. All but one of those cases set a powder against the best site of a small patch of glass, which has deep hollows and strained Si. They leave out additions across a Si–O bond, by a rule made after the first results. On quartz, the one crystal, r²SCAN+rVV10's error was 5%. None of those adsorbates had F. In 76 adsorptions of molecules on silicon and, less often, its oxide and nitride, mostly weak ones, the mean differences from our values corrected to CCSD(T) were 8% (0.05 eV) for r²SCAN+rVV10, 10% for rev-vdW-DF2, 12% for ωB97M-V, 15% for RPBE-D3 and 17% for HSE06-D3. In 70 random cases, two searches that were at least as thorough as this one differed by over 0.05 eV in five (by up to 1.2 eV, or about 50%), and in a sixth only one of them found a minimum with the molecule whole. So a lower structure is missed in a few per cent or more. In 25 cases, 1.3 to 2 times the area moved the energy by 0.02 eV on average (1%), and 0.19 at most. In 27 cases on nine crystalline faces, a slab half as thick again moved it by 0.01 eV on average (1%) and 0.08 at most, but on rutile TiO₂(110) the thickness moved it by up to 0.3 eV (12%). ", "notes": ["This is one patch of 1.5 nm² of one glass, whose sites differ from each other and from other patches'. It has strained small rings, and hollows about 5 Å deep.", "The energies here count from a higher, metastable form."], "adsorption_energy_eV": {"r²SCAN+rVV10": -0.56, "rev-vdW-DF2": -0.5, "RPBE-D3": -0.43, "HSE06-D3": -0.52, "ωB97M-V": -0.48}, "agreement": "The 5 functionals agree on the sign. They span 0.13 eV, or 23% of r²SCAN+rVV10's value.", "lower_product_from_another_start": {"about": "So in r²SCAN+rVV10 the whole adsorbate is at best metastable. The barrier to this wasn't calculated and may be high, and other products may lie lower.", "binding": "Its C is bonded to 1 O and 1 Si of the surface. It has gone into one of the slab's bonds. Within the slab 1 Si–O bond opened.", "energy_from_the_same_zero_eV": {"r²SCAN+rVV10": -1.69, "rev-vdW-DF2": -1.6, "RPBE-D3": -1.45, "HSE06-D3": -1.67, "ωB97M-V": -1.44}}, "in_r²SCAN+rVV10": {"geometry": {"about": "A bond here is a distance within 0.4 Å of the sum of two covalent radii, or 0.3 Å with H.", "binding": "No atom of it is within bonding distance of the surface, and it has no ordinary hydrogen bond.", "pair_that_comes_nearest_to_a_bond_ang": {"adsorbate C to surface H": 1.91}, "height_of_its_lowest_F_over_the_outermost_O_ang": -1.11, "its_most_changed_bonds_free_and_adsorbed_ang": {"C–F": [[1.305, 1.29], [1.305, 1.293]]}, "largest_move_in_the_slab_but_for_H_ang": {"O": 0.03}, "shortest_distance_to_its_periodic_images_ang": 11.41}, "parts_of_the_energy_eV": {"straining_the_slab": 0.04, "straining_the_adsorbate": 0.01, "joining_the_two_in_those_shapes": -0.61}, "rVV10's_term_within_the_whole_eV": -0.13, "bader_charges_e": {"net_on_the_adsorbate's_atoms": 0.04}, "dipole_of_the_free_adsorbate_debye": 0.68, "shift_of_the_vacuum_level_on_adsorption_eV": -0.04, "vibrations": {"about": "Harmonic and unscaled. The slab is fixed. Modes against the surface are rough, and those under 100 cm⁻¹ aren't listed.", "free_per_cm": [1214, 1086, 669], "adsorbed_per_cm": [1276, 1172, 678, 266, 114], "change_of_zero_point_energy_on_adsorption_eV": 0.05}, "other_relaxed_structures": [{"binding": "No atom of it is within bonding distance of the surface, and it has no ordinary hydrogen bond.", "energy_from_the_same_zero_eV": -0.51}], "structure": {"about": "In Å, from the slab's nearest atom, with z along the outward normal.", "cell_ang": [[12.048, 0.0, 0.0], [-0.184, 12.041, 0.0], [0.0, 0.0, 28.0]], "adsorbate": ["C 1.20 -1.48 0.15", "F 1.89 -2.11 -0.74", "F 1.53 -1.99 1.29"], "nearest_atoms_of_the_slab": ["H 0.00 0.00 0.00", "O -0.53 -3.61 -0.05", "O -0.67 0.72 0.00", "O 2.23 -2.66 -3.60", "H -0.72 -4.09 0.76", "O 1.97 -0.01 -3.16", "O -1.03 -2.74 -2.41", "Si 1.58 -1.26 -4.14", "O 3.22 -4.99 -2.54", "Si 2.29 -4.29 -3.67", "Si -1.48 -3.87 -1.35"]}}, "orbital_levels_from_the_vacuum_eV": {"about": "A thin slab's edges differ from a thick crystal's, and may be those of either face. An empty level within 1.2 eV of the vacuum is left out.", "r²SCAN+rVV10": {"clean_slab_over_the_whole_zone": {"highest_filled": -8.15, "lowest_empty": -1.94}, "free_adsorbate": {"highest_filled": -7.59, "lowest_empty": -3.33}, "with_the_adsorbate_on_the_mesh": {"highest_filled": -8.14, "lowest_empty": -3.9, "shares_of_those_on_the_adsorbate": [0.0, 0.93]}}, "HSE06": {"clean_slab_over_the_whole_zone": {"highest_filled": -9.09, "lowest_empty": -1.75}, "free_adsorbate": {"highest_filled": -8.5, "lowest_empty": -2.8}, "with_the_adsorbate_on_the_mesh": {"highest_filled": -9.1, "lowest_empty": -3.34, "shares_of_those_on_the_adsorbate": [0.0, 0.92]}}}, "runs_below": "They are those on the slab with its adsorbate, and any that ran out of memory. The references' had like inputs, and are left out with their warnings. The first steps were stopped after six on purpose, which the DFT code can call a failure.", "run_times": ["search for poses with the learned potential PET-MAD-S 1.6.0 and D3 (104 atoms): 726 s on 16 vCPUs (Intel Xeon).", "r²SCAN+rVV10 first steps from several poses in the DFT code, 4 runs (104 atoms): 167 to 528 s each on 8 vCPUs (AMD EPYC, Intel Xeon).", "r²SCAN+rVV10 relaxation, 5 runs (104 atoms): 88 to 250 s each on 8 vCPUs (AMD EPYC).", "relaxations with a learned potential, and not DFT (104 atoms): 43 s on one shared H100.", "r²SCAN+rVV10 forces at displaced structures, for vibrations, in the DFT code (104 atoms): 371 s on 8 vCPUs (AMD EPYC).", "r²SCAN+rVV10 single point, 3 runs (104 atoms): 105 to 260 s each on 8 vCPUs (AMD EPYC).", "rev-vdW-DF2 and RPBE single points, 2 runs (104 atoms): 41 to 51 s each on 8 vCPUs (AMD EPYC, Intel Xeon).", "HSE06 single point, 2 runs (104 atoms): 13 to 17 s each on one H200.", "ωB97M-V single point, 2 runs (104 atoms): 20 to 26 s each on one H200."]}